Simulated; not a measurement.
{"formula": "SrMo2O4(AsO4)2", "space_group": "P2_1/c", "property": "band gap", "method": {"name": "HSE06, without phonons or spin–orbit coupling, but for the values that name the coupling", "program": "dft"}, "notes": ["HSE06's band edges were sought on its k-mesh, at points where the ground state's bands lie at or near their edges, and where its own levels pointed to a narrower gap. So a place that symmetry doesn't fix is usually taken from those bands, and is only rough.", "Coordinates of k are in the reciprocal axes of the conventional cell."], "values": {"band_gap_eV": 4.34, "gap_type": "indirect", "valence_top_at": "zone-boundary point k = (0, 0.5, 0.5)", "conduction_bottom_at": "near k = (0.5, 0.29, 0)", "least_direct_gap_eV": 4.43, "least_direct_gap_at": "near k = (0.5, 0.37, 0)", "band_gap_with_spin_orbit_eV": 4.34}, "structure": {"cell": {"a": 6.581, "b": 6.876, "c": 10.543, "beta": 91.63}, "sites": [["Sr", "2a", 0, 0, 0], ["Mo", "4e", 0.2517, 0.0454, 0.6647], ["As", "4e", 0.2428, 0.041, 0.3454], ["O", "4e", 0.0477, 0.6198, 0.8405], ["O", "4e", 0.2125, 0.6787, 0.0963], ["O", "4e", 0.2243, 0.185, 0.4728], ["O", "4e", 0.2432, 0.1474, 0.2016], ["O", "4e", 0.2575, 0.5102, 0.3222], ["O", "4e", 0.4615, 0.5899, 0.8603]], "relaxed_in": "r²SCAN", "starting_structure": "a calculated one from the Materials Project"}, "ground_state": {"method": "r²SCAN", "program": "dft", "energy_above_hull_meV_per_atom": 23, "band_gap_eV": 3.13, "magnetic_order": "none"}, "notes_on_the_results": {"notes": ["Spin–orbit coupling doesn't change the gap in r²SCAN on this structure, and so is taken not to change HSE06's."], "on_the_method": {"known_error": "In our tests on 35 oxides of early transition metals to which it gave over 4 eV, HSE06's gap was always wider than the measured one, mostly an edge of absorption, by 1.0 eV on average."}}, "run_times": {"this_property": ["HSE06 single point with band energies (34 atoms, 12 k-points, bands at 9 k-points): 49 s on 16 vCPUs (AMD EPYC).", "r²SCAN+SOC single point with band energies (34 atoms, 24 k-points, with a search for the band edges over many further k-points): 31 s on 16 vCPUs (AMD EPYC).", "Together these used 21 vCPU-minutes.", "Of these, the runs added for a study of the band edges with spin–orbit coupling (methods run: r²SCAN+SOC) used 8.3 vCPU-minutes.", "A calculation may also rest on runs that weren't added for it."]}}